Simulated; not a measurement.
{"formula": "TlLuSe2", "space_group": "R-3m", "property": "surface energy and band edges", "of": {"face": "(0 1 -1 2)", "termination": "Se, with TlLu at 1.57 Å beneath it as cut"}, "method": {"name": "r²SCAN+rVV10 on a slab, with HSE06 for the band edges that are marked so", "program": "dft", "known_error": "In our tests on ten faces, ionisation energies were on average 0.4 eV off in HSE06 and 0.8 in r²SCAN, and up to 1.1 and 1.7 too low (MgO), and seven faces' affinities 0.3 and 0.4 eV off on average, and up to 0.9 and 1.2; the surface energy is untested."}, "notes": ["The cut breaks 12.3 Tl–Se (3.28 Å) and 6.1 Lu–Se (2.81 Å) bonds per nm², for the two new faces together.", "The slab is bare and stoichiometric. A learned potential (PET-OMat) chose its cut and starting positions, from which r²SCAN+rVV10 relaxed it, with its middle held. A reconstruction may have been missed.", "The remaining notes are on the crystal's structure and ground state.", "The gap in r²SCAN+rVV10 is typically 20 to 30% too narrow, by our tests.", "With spin–orbit coupling a gap in r²SCAN+rVV10 is usually too narrow, so it needn't be nearer the real one than the gap without."], "values": {"surface_energy_J_per_m2": 0.71, "ionisation_energy_eV": 5.16, "electron_affinity_eV": 3.95, "ionisation_energy_hse06_eV": 5.26, "electron_affinity_hse06_eV": 3.8, "gap_at_face_eV": 1.2, "tensile_surface_stress_averaged_over_directions_N_per_m": 0.2, "outer_atoms_move_out_from_slab_middle_A": {"Se": -0.02}}, "structure": {"cell": {"a": 4.051, "c": 23.132}, "sites": [["Tl", "3a", 0, 0, 0], ["Lu", "3b", 0, 0, 0.5], ["Se", "6c", 0, 0, 0.234]], "relaxed_in": "r²SCAN+rVV10", "starting_structure": "a calculated one from the Materials Project", "slab": {"atoms": 28, "thickness_A": 23.5, "surface_cell": {"a": 4.05, "b": 8.06, "gamma": 90.0}}}, "ground_state": {"method": "r²SCAN+rVV10", "program": "dft", "energy_above_hull_meV_per_atom": 0, "magnetic_order": "none"}, "notes_on_the_results": {"notes": ["The values leave out spin–orbit coupling, which takes the crystal's gap from 1.20 to 1.02 eV, and can move both band edges."]}, "run_times": {"this_property": ["The learned potential PET-OMat, first guess at the structure, which DFT may not use (4 atoms): 6 s on 4 vCPUs (AMD EPYC).", "The learned potential PET-OMat, screening and relaxations of candidate slabs, 3 runs (at most 128 atoms): from 25 s (1 face) to 2.6 min (13 faces) on 16 vCPUs, summing to 3.6 min.", "r²SCAN+rVV10 relaxation in a fixed cell, 6 runs (cell with vacuum): from 15 s to 22 s (both of those: 20 atoms, 8 k-points, 4 steps) on 16 vCPUs (AMD EPYC), summing to 1.9 min.", "r²SCAN+rVV10 single point, 9 runs: from 7 s (4 atoms, 120 k-points) to 32 s (20 atoms, 15 k-points, cell with vacuum) on 4 vCPUs (AMD EPYC), summing to 2.9 min.", "r²SCAN+rVV10 single point, 3 runs (15 k-points, cell with vacuum): from 11 s (24 atoms) to 20 s (28 atoms) on 16 vCPUs, summing to 44 s.", "r²SCAN+rVV10 single point with band energies, 3 runs (15 k-points, cell with vacuum): from 28 s (24 atoms, bands at 26 k-points) to 35 s (28 atoms, bands at 26 k-points) on 16 vCPUs (AMD EPYC), summing to 91 s.", "r²SCAN+rVV10 single point with band energies, 2 runs (4 atoms, bands at 1 k-point): 3 s (64 k-points) and 4 s (196 k-points) on 4 vCPUs (AMD EPYC).", "HSE06 single point with band energies (4 atoms, 196 k-points, bands at 2 k-points): 19 s on 16 vCPUs (AMD EPYC).", "HSE06 single point, 3 runs (6 k-points, cell with vacuum): from 23 s to 33 s (both of those: 20 atoms) on 16 vCPUs (AMD EPYC), summing to 88 s.", "Together these used 2.8 vCPU-hours.", "These runs were for 3 cuts of its faces together."]}}